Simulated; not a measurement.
{"fragment": "CH3", "formula": "CH3", "covered_by": "Cl*, 14 in the cell, or 8.8 a nm²", "face": "MnP-type RhSi(011)", "about": "Part of a network of reactions for the thermal atomic layer deposition of RhSi on itself. The slab was cut from the crystal at rev-vdW-DF2's lattice (a = 5.570, b = 3.107, c = 6.393 Å), and is 7.0 Å thick, with its lowest 50% of atoms held and Si outermost. In rev-vdW-DF2 it had the lowest surface energy of 38 endings of 9 low-index faces that aren't polar, each in its smallest cell, at chemical potentials midway between those of the film's equilibria with its two neighbouring solids. In rev-vdW-DF2's tests of this slab with Cl, CO and an adatom, a finer k-mesh than the energies' moved an energy of adsorption by up to 0.02 eV (1.2%), and more held layers by 0.05 eV (3.8%), where the percentages are of those energies' mean size. The film is taken to be this form of the crystal, though it may grow in another, or be amorphous.", "method": "Plane-wave PAW DFT in our DFT code. rev-vdW-DF2 made the structures and vibrations, from starts that learned potentials proposed, and r²SCAN+rVV10, optB88-vdW and RPBE are single points on those structures. optB88-vdW is close kin to rev-vdW-DF2, so their agreement shows little. RPBE has no dispersion, so it binds large fragments too weakly, to the slab and to each other. A star marks what is adsorbed. Energies are electronic, with no zero-point energy unless they say so. PET-MAD ran with D3 dispersion. The slab is Rh48Si48, with its lowest 48 atoms held, in a cell of 1.58 nm² by 22.5 Å, with a dipole correction. Its k-mesh is 2×2 shifted for structures and 2×2 shifted for energies, which are extrapolated from a Gaussian smearing of 0.2 eV. Each energy had a search for lower electronic states. rev-vdW-DF2's also tested for a magnet, and the other methods have spin only where it found one. In a bond or a structure the slab's atoms are marked (s) and the layer's (l), and z is from the slab's highest atom under the layer alone. Atoms count as bonded within 1.22 times the sum of their covalent radii plus 0.1 Å, and hollows of different stacking aren't told apart. Wavenumbers are with the slab held still, so by the reduced mass the stretch of a bond to one of its atoms is too low, by up to about half where that atom is much the lighter. The layer is held still too, so the stretch of a heavy atom's bond to one of its light atoms can be several times too low. The layer's copies are spectators, and whatever the equation names is added to them. Every structure has that same count, which stay whole on the slab but are arranged anew, and its energy is taken against the layer alone, as its own search arranged it, which needn't be the lowest way. What is added can squeeze the spectators into the rest of a small cell, which can cost more than on a wide face at this coverage. Only a metal atom that is added, bare or in a complex, may bond to spectators, and not if one of its ligands is their like. Any other bond to one counts as another species, and so as another step. Whether such a layer would form, or last at a process's temperature, isn't tested here.", "the_layer_alone_in_rev-vdW-DF2": {"copies_by_their_bonds": {"Cl to 1 Si": 8, "Cl to 2 Rh": 6}}, "known_errors": ["Against 9 binding energies of H, O and small molecules on Ru, Rh and Ir, derived from measurements, the mean absolute error was 0.33 eV (29% of the mean size) in rev-vdW-DF2, 0.49 (43%) in r²SCAN+rVV10, 0.33 (29%) in optB88-vdW and 0.29 (25%) in RPBE. In rev-vdW-DF2, all of them were too strong. RPBE's error is mostly that of NH₃ and two alkanes, which it binds too weakly or not at all. In rev-vdW-DF2, 7 differences between them of over 0.2 eV (0.61 on average) were 25% off, and 100% had the right sign. So rev-vdW-DF2 missed our pass mark (0.2 eV and 25%, with differences under 50% off and 85% right in sign). Trends between faces are barely tested. No measured case had a halogen, a precursor or a large ligand, or was on Mo or a compound.", "That check is of clean faces. Among spectators only two values were checked, water's binding among O on Ru and CO's barrier to burning among O on Rh (with 0.44 of a layer, against the measured 0.5), and the mean absolute error was 0.18 eV (20% of the mean size) in rev-vdW-DF2, 0.33 (37%) in r²SCAN+rVV10, 0.18 (21%) in optB88-vdW and 0.27 (30%) in RPBE. These are too few for a pass.", "A lower arrangement may exist. A fragment that is no step's reactant has seldom had such a start.", "Of 161 random states and tops on covered faces, a search twice as long from another seed found one lower by over 0.1 eV for 29 (18%), by 1.12 eV at most, and only a higher one for 25. It found one for 1 of the 2 that had none.", "In 14 random cases with no spin in the narrower cells, VASP's r²SCAN+rVV10 gave the saddles' heights over their two ends within 0.008 eV of this program's on average (1.0% of their mean size), and 0.04 eV at worst."], "search": "The learned potential PET-MAD relaxed 64 starts, and then 32 changes to the lowest. Some were set aside, as it bonded to a spectator (16 starts). Another learned potential relaxed the lowest again. DFT relaxed 3 of the proposed structures.", "reaction": "CH3(g) → CH3*", "its_energy_eV": {"covered": {"rev-vdW-DF2": -2.05, "r²SCAN+rVV10": -1.93, "optB88-vdW": -1.99, "RPBE": -1.08, "range": "0.97 eV, 55% of their mean size (0.12 eV without RPBE)", "signs": "agree"}, "clean": {"rev-vdW-DF2": -2.63, "r²SCAN+rVV10": -2.59, "optB88-vdW": -2.62, "RPBE": -2.25}}, "rise_from_the_clean_face_eV": {"rev-vdW-DF2": 0.59, "r²SCAN+rVV10": 0.66, "optB88-vdW": 0.63, "RPBE": 1.17, "range": "0.58 eV, 76% of their mean size (0.07 eV without RPBE)", "signs": "agree"}, "in_rev-vdW-DF2": {"bonded": "C to 1 Si", "bonded_on_the_clean_face": "C to 1 Si", "bonds_to_the_slab_Å": {"C1–Si(s)": [1.88]}, "own_bonds_Å": {"C1–H2": 1.1, "C1–H3": 1.1, "C1–H4": 1.1}, "bader_charge_e": -0.57, "bader_charges_e": {"C1": -0.72, "H2": 0.05, "H3": 0.05, "H4": 0.05}, "work_function_eV": {"the_layer_alone": 6.07, "with_it": 5.95}, "to_the_nearest_spectators_Å": ["H2–Cl(l) 2.59", "H3–Cl(l) 2.61", "H4–Cl(l) 2.67"], "structure_Å": "C1 0.00 0.00 1.93; H2 0.52 0.89 2.31; H3 -1.06 0.06 2.20; H4 0.45 -0.90 2.36; Si(s) 0.08 -0.03 0.05; Cl(l) 1.73 3.16 1.99; Cl(l) -3.39 -0.03 1.03; Cl(l) 1.33 -3.05 1.03"}, "run_times": ["a search for a fragment's layers with the learned potential PET-MAD (116 atoms): 2,883 s on 16 vCPUs (AMD EPYC).", "anneals by molecular dynamics, and relaxations with a learned potential, and not DFT (110 atoms): 41 s on one shared H100.", "relaxations with a learned potential, and not DFT, 2 runs (110 to 114 atoms): 1 s each on one shared H100.", "rev-vdW-DF2 relaxation of a slab in our DFT code, 7 runs (110 to 114 atoms): 100 to 139 s each on 16 vCPUs (AMD EPYC, Intel Xeon).", "rev-vdW-DF2 single point on a slab in our DFT code, with a search for lower electronic states, 3 runs (110 to 114 atoms): 50 to 282 s each on 16 vCPUs (AMD EPYC).", "a search for a fragment's poses with the learned potential PET-MAD (100 atoms): 172 s on 16 vCPUs (AMD EPYC).", "a search for a fragment's poses among spectators with the learned potential PET-MAD (114 atoms): 346 s on 16 vCPUs (AMD EPYC).", "r²SCAN+rVV10 single point on a slab in our DFT code, with a search for lower electronic states, 2 runs (110 to 114 atoms): 178 to 237 s each on 16 vCPUs (AMD EPYC, Intel Xeon).", "optB88-vdW single point on a slab in our DFT code, with a search for lower electronic states, 2 runs (110 to 114 atoms): 42 to 105 s each on 16 vCPUs (AMD EPYC, Intel Xeon).", "RPBE single point on a slab in our DFT code, with a search for lower electronic states, 2 runs (110 to 114 atoms): 32 to 33 s each on 16 vCPUs (AMD EPYC).", "rev-vdW-DF2 force constants of an adsorbate by finite differences in our DFT code (114 atoms): 871 s on 16 vCPUs (Intel Xeon)."]}